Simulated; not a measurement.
{"formula": "Ca4Mn3SbO12", "space_group": "P-1", "property": "relaxed structure and formation energy", "method": {"name": "r²SCAN+U (U = 1.7 eV on Mn)", "program": "dft", "known_error": "On oxides and halides with a U in our tests, it missed measured formation enthalpies by 0.03 eV per atom and volumes by 1% on average. Its competing phases and elements may have used any of our builds. Put on one zero, their energies agreed within 0.13 meV per atom in nine of ten, but about one magnetic run in fifty ended in another state."}, "notes": ["A learned potential took the relaxation's first steps, and DFT finished it. No distortion of lower symmetry was looked for, except any that an order of spins or orbitals brings, so the crystal may be unstable against one.", "The values with spin–orbit coupling rest on a further run, with no atom moved and the spins started along c. All the others leave it out.", "The hull is built from a list of measured and predicted phases of these elements, in the same method. Most of those were relaxed by a learned potential and then loosely by DFT, which in a few left the potential's cell as it was.", "The energies of the metals with a U, and of O₂, F₂ and Cl₂, each have a shift that is fitted to measured formation enthalpies.", "The states at the Fermi level are averaged over about 0.1 eV.", "A label such as Ca1 counts that element's sites, in the structure's order.", "The formation energy is relative to fcc Ca, Mn's fitted energy, rhombohedral Sb and O₂'s fitted energy.", "Our list of phases has no other structure of this formula, so none was compared.", "The relaxed crystal is itself among the listed phases, one from the Materials Project.", "r²SCAN+U can choose the wrong magnetic order, or give one to a crystal that really has none."], "caution": "Some of these results are doubtful; see the notes after them.", "values": {"formation_energy_eV_per_atom": -2.534, "energy_above_hull_meV_per_atom": 18, "band_gap_eV": 0.0, "states_at_fermi_level_per_eV_per_atom": 0.09, "unenhanced_sommerfeld_coefficient_mJ_per_K2_per_mol_of_atoms": 0.21, "density_g_per_cm3": 4.83, "volume_Å3_per_atom": 10.98, "magnetic_order": "ferromagnetic", "kind_of_order_is_decided_in_this_method": true, "net_moment_μB_per_formula_unit": 10.0, "formation_energy_with_spin_orbit_eV_per_atom": -2.532, "band_gap_with_spin_orbit_eV": 0.0, "states_at_fermi_level_with_spin_orbit_per_eV_per_atom": 0.09, "dimensions_of_bonding": 3, "is_polar": false, "nearest_neighbours_Å": {"Mn–O": 1.93, "Sb–O": 1.97, "Ca–O": 2.31}, "neighbours": {"Ca1": "8 O at 2.33 to 2.75 Å [2 more O at 3.06 to 3.09 Å]", "Ca2": "11 O at 2.31 to 3.10 Å [1 more O at 3.40 Å]", "Mn1, Mn2 and Mn3": "6 O at 1.93 to 1.97 Å [MnO₆ octahedron]", "Sb": "6 O (2 at 1.97 and 4 at 1.98 Å) [SbO₆ octahedron]", "O1": "2 Mn at 1.93 and 1.97 Å (156° apart) and 2 Ca at 2.33 and 2.40 Å", "O2": "1 Mn at 1.94 Å, 1 Sb at 1.98 Å (Mn–O–Sb 151°) and 3 Ca (1 at 2.40, 1 at 2.70 and 1 at 2.75 Å)", "O3 and O4": "2 Mn at 1.93 to 1.95 Å (157° apart) and 3 Ca at 2.31 to 2.55 Å", "O5": "1 Mn at 1.94 Å, 1 Sb at 1.98 Å (Mn–O–Sb 151°) and 3 Ca (1 at 2.38, 1 at 2.66 and 1 at 2.78 Å)", "O6": "1 Mn at 1.94 Å, 1 Sb at 1.97 Å (Mn–O–Sb 154°) and 4 Ca (2 at 2.33 to 2.44 and 2 at 3.04 to 3.06 Å)"}, "shortest_distances_of_other_pairs_Å": {"Ca–Mn": 3.03, "Ca–Sb": 3.23, "Ca–Ca": 3.57, "Mn–Mn": 3.8, "Mn–Sb": 3.8}, "lowest_mixture_of_other_formulas": [{"formula": "Ca2MnO4", "space_group": "I4_1/acd", "share_of_atoms": 0.306, "formation_energy_eV_per_atom": -2.784, "structure_is_from": "the Materials Project"}, {"formula": "Ca2Sb2O7", "space_group": "Imma", "share_of_atoms": 0.275, "formation_energy_eV_per_atom": -2.454, "structure_is_from": "the Materials Project"}, {"formula": "Ca2Mn3O8", "space_group": "C2/m", "share_of_atoms": 0.244, "formation_energy_eV_per_atom": -2.432, "structure_is_from": "the Materials Project"}, {"formula": "CaMn2O4", "space_group": "Pbcm", "share_of_atoms": 0.175, "formation_energy_eV_per_atom": -2.469}], "energy_above_that_mixture_meV_per_atom": 18}, "structure": {"cell": {"a": 5.336, "b": 5.403, "c": 7.62, "alpha": 90.07, "beta": 90.09, "gamma": 89.98}, "sites": [["Ca", "2i", 0.01, 0.5465, 0.7664], ["Ca", "2i", 0.4936, 0.0375, 0.7674], ["Mn", "1a", 0, 0, 0], ["Mn", "1b", 0, 0, 0.5], ["Mn", "1e", 0.5, 0.5, 0], ["Sb", "1h", 0.5, 0.5, 0.5], ["O", "2i", 0.0746, 0.0186, 0.2524], ["O", "2i", 0.1988, 0.2949, 0.5439], ["O", "2i", 0.216, 0.286, 0.964], ["O", "2i", 0.287, 0.7836, 0.9639], ["O", "2i", 0.2958, 0.7991, 0.5446], ["O", "2i", 0.4209, 0.5191, 0.2482]], "relaxed_in": "r²SCAN+U (U = 1.7 eV on Mn)", "before_relaxation": {"source": "a calculated one from the Materials Project", "space_group": "P-1", "cell": {"a": 5.41, "b": 5.503, "c": 7.714, "alpha": 90.13, "beta": 90.06, "gamma": 90.01}, "sites": [["Ca", "2i", 0.0114, 0.5507, 0.7661], ["Ca", "2i", 0.4929, 0.0415, 0.7669], ["Mn", "1a", 0, 0, 0], ["Mn", "1b", 0, 0, 0.5], ["Mn", "1e", 0.5, 0.5, 0], ["Sb", "1h", 0.5, 0.5, 0.5], ["O", "2i", 0.0795, 0.0231, 0.252], ["O", "2i", 0.1984, 0.2968, 0.547], ["O", "2i", 0.2114, 0.2898, 0.9615], ["O", "2i", 0.2908, 0.7879, 0.9616], ["O", "2i", 0.2978, 0.7991, 0.5473], ["O", "2i", 0.4151, 0.5233, 0.2485]]}}, "notes_on_the_results": {"notes": ["Through its 8 O, Ca1 shares faces with 2 Ca and 2 Mn, edges with 3 Ca, 2 Mn and 2 Sb, and corners with 6 Ca and 2 Mn. Through its 11 O, Ca2 shares faces with 3 Ca, 5 Mn and 1 Sb, edges with 2 Ca, 1 Mn and 1 Sb, and corners with 10 Ca. Through its 6 O, Mn1 shares faces with 6 Ca, and corners with 2 Ca and 6 Mn (Mn–O–Mn 156 to 157°). Through its 6 O, Mn2 shares faces with 4 Ca, edges with 2 Ca, and corners with 2 Ca, 2 Mn (Mn–O–Mn 156°) and 4 Sb. Through its 6 O, Mn3 shares faces with 4 Ca, edges with 4 Ca, and corners with 4 Mn (Mn–O–Mn 157°) and 2 Sb. Through its 6 O, Sb shares faces with 2 Ca, edges with 6 Ca, and corners with 6 Mn.", "Occupations of the d shells' natural orbitals, out of 1 for each spin, with U = 1.7 eV on Mn: Mn1, majority 1.00, 0.99 × 2, 0.63, 0.61 and minority 0.24 × 2, 0.11, 0.10 × 2; Mn2, majority 1.00, 0.99 × 2, 0.62, 0.49 and minority 0.27, 0.26, 0.12 × 2, 0.10; Mn3, majority 1.00, 0.99 × 2, 0.62, 0.54 and minority 0.27, 0.25, 0.12, 0.11 × 2.", "The electrons with a U may settle in several states, and this is the lowest that a search found in this cell.", "Its Fermi level lies about 0.7 eV above a gap of about 0.7 eV, with 1 electron between them for every 20 atoms.", "The crystal comes out as a metal with its U, which suits insulators: a U favours moments, and an order of charges or orbitals that would open a gap can be missed."]}, "run_times": {"relaxation_and_ground_state": ["The learned potential PET-OMat, first guess at the structure, which DFT may not use (20 atoms): 8 s on 4 vCPUs (AMD EPYC).", "r²SCAN+U single point, 12 runs (20 atoms, spin-polarised): from 12 s (24 k-points, light settings) to 46 s (36 k-points) on 4 vCPUs, summing to 4.4 min.", "r²SCAN+U single point, 26 runs (spin-polarised): from 18 s (20 atoms, 120 k-points, light settings) to 2.7 min (40 atoms, 60 k-points, light settings) on 16 vCPUs, summing to 20 min.", "r²SCAN+U single point (20 atoms, 392 k-points, spin-polarised): 5 s on one H100 GPU.", "r²SCAN+U search for the lowest filling of the orbitals, 2 runs (20 atoms, 12 k-points, spin-polarised, light settings): 14 s each on 4 vCPUs.", "r²SCAN+U relaxation, 3 runs (spin-polarised): from 44 s (20 atoms, 192 k-points, 5 steps) to 2.3 min (40 atoms, 96 k-points, 7 steps) on 16 vCPUs (AMD EPYC), summing to 4.5 min.", "r²SCAN+U relaxation (20 atoms, 392 k-points, spin-polarised, 4 steps): 6 s on one H100 GPU.", "r²SCAN+U single point with band energies, 2 runs (20 atoms, 392 k-points, spin-polarised): 38 s (bands at 15 k-points) and 92 s (bands at 436 k-points) on 16 vCPUs (AMD EPYC).", "r²SCAN+U single point with density of states (20 atoms, 96 k-points, 768-point k-mesh for the density of states, spin-polarised): 27 s on 16 vCPUs (AMD EPYC).", "r²SCAN+U+SOC single point with density of states (20 atoms, 96 k-points, 768-point k-mesh for the density of states): 10 min on 16 vCPUs (Intel Xeon 6975P-C).", "Together these used 10 vCPU-hours and 12 s of an H100."]}}